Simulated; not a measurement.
{"formula": "Na2TlTiBr6", "space_group": "P1", "property": "magnetic ordering temperature, exchange couplings and magnons", "method": {"name": "r²SCAN+U+rVV10 (U = 1.4 eV on Ti) fit to collinear orders' energies, with a classical Monte Carlo", "program": "The DFT code and UppASD 6.0.2", "known_error": "On oxides and fluorides with a U it was mostly too low, and came within a quarter of the measured ordering temperature for 7 of 9 in our first test but only 1 of 11 in a second, where it gave 0.1 to 2 times the measured one, and it was far too high for a ferromagnetic iodide."}, "notes": ["These values belong to the calculated collinear order, which may well not be the real one, and another order would have others.", "The couplings are from the energies of collinear orders, with the relaxed crystal held. 18 runs were made, in cells of up to 40 atoms. The k-meshes have 12 to 24 points.", "The model leaves out anisotropy, which can hold a collinear order against a small gain.", "The Curie–Weiss temperature is much rougher than an ordering temperature, and can have the wrong sign where couplings compete.", "A coupling's neighbours are the number of such pairs that an atom of its first site has, on average.", "With the same couplings, quantum spins S would have mean-field and Curie–Weiss temperatures (S + 1)/S times as large as these classical ones.", "With a U the couplings and magnons may still be too strong. Classical spins order too low, which can hide that in the temperature.", "The values leave out spin–orbit coupling.", "The remaining notes are on the crystal's structure and ground state.", "In our tests on five chlorides and bromides, the gap in r²SCAN with a U was up to 1.5 eV too narrow.", "r²SCAN+U+rVV10 can choose the wrong magnetic order, or give one to a crystal that really has none.", "A U can give moments to a compound with one d electron that really has none, as it does the metal SrVO₃, and VO₂, whose ions really pair.", "With a U, an order of the d orbitals can distort a crystal far more than it really does."], "caution": "The crystal's structure or ground state is in some doubt; see the notes after the results.", "values": {"curie_temperature_K": null, "mean_field_temperature_K": null, "curie_weiss_temperature_K": 0.74, "model_keeps_the_order": false, "magnon_bandwidth_meV": null, "mean_spins_with_what_they_induce_μB": {"Ti": 1.0}, "chief_couplings": [{"pair": "Ti–Ti", "distance_Å": 7.21, "neighbours": 2, "J_meV": -0.02}, {"pair": "Ti–Ti", "distance_Å": 7.26, "neighbours": 2, "J_meV": 0.07}, {"pair": "Ti–Ti", "distance_Å": 7.89, "neighbours": 2, "J_meV": 0.04}]}, "structure": {"cell": {"a": 7.206, "b": 7.262, "c": 7.841, "alpha": 90.39, "beta": 117.07, "gamma": 119.55}, "sites": [["Na", "1a", 0, 0, 0], ["Na", "1a", 0.0436, 0.526, 0.5633], ["Tl", "1a", 0.4152, 0.707, 0.1254], ["Ti", "1a", 0.383, 0.1916, 0.5704], ["Br", "1a", 0.1784, 0.3721, 0.3289], ["Br", "1a", 0.2243, 0.262, 0.7877], ["Br", "1a", 0.5264, 0.1553, 0.3291], ["Br", "1a", 0.5277, 0.97, 0.789], ["Br", "1a", 0.8227, 0.5664, 0.7864], ["Br", "1a", 0.9579, 0.8083, 0.3286]], "relaxed_in": "r²SCAN+U+rVV10 (U = 1.4 eV on Ti)", "starting_structure": "a calculated one from the Alexandria database"}, "ground_state": {"method": "r²SCAN+U+rVV10", "program": "dft", "energy_above_hull_meV_per_atom": 42, "magnetic_order": "ferromagnetic", "kind_of_order_is_decided_in_this_method": false}, "notes_on_the_results": {"notes": ["They are fitted to E = −Σ J e·e over pairs of unit vectors, so a positive J favours parallel spins. There are 6 couplings, out to 7.9 Å, which take in those of longer bonds. Of the couplings, 3 are too small to tell from none, and taken as none. The fit misses the energies by 0.02 meV per spin, where those energies span 0.27 meV per spin.", "All of one atom's couplings add up to: Ti +0.19 meV.", "Cooled in UppASD, the model ends in another collinear order, 0.04 meV per spin below this order. That gain is 28.9% of the cooled state's energy. In that state the Ti–Ti pairs at 7.21 Å that are parallel in this order have a mean cosine of −1.00.", "In a classical Monte Carlo (UppASD) the cooled state orders at 0.70 K, against 1.0 K in mean field. Since that state isn't the collinear order that was calculated, neither of its temperatures is given as a value.", "The remaining notes are on the crystal's structure and ground state.", "The crystal's relaxation began in space group R3 with 10 atoms in the primitive cell, and didn't keep that symmetry.", "The magnetic order is undecided, since the lowest states are too close to rank with confidence. The spins lie 7.2 Å or more apart and hardly couple, so they would be paramagnetic at all but the lowest temperatures.", "The gap depends on the order: in r²SCAN+U+rVV10 and on the same k-points, another state, with opposed spins and no net moment, has a gap that is 0.16 eV wider."]}, "run_times": {"this_property": ["r²SCAN+U+rVV10 single point, 18 runs (spin-polarised): from 14 s (20 atoms, 18 k-points) to 75 s (40 atoms, 12 k-points) on 16 vCPUs (Intel Xeon), summing to 9.4 min.", "UppASD, classical Heisenberg Monte Carlo temperature scan with the model's ground state (1 spin and 3 couplings per cell, supercells of some thousands of spins): 28 s on 16 vCPUs (AMD EPYC).", "Together these used 2.6 vCPU-hours."]}}